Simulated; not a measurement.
{"property": "capture of carriers at a defect's level", "host": "wurtzite GaN", "formula": "GaN", "space_group": "P6_3mc", "defect": "Ir on a site of Ga", "symbol": "Ir_Ga", "level": "(+1/0)", "series": ["Capture at the levels of Ir_Ga in wurtzite GaN", "Capture at the (+1/0) level of Ir_Ga in wurtzite GaN, alone and with a neighbouring defect", "Capture at the (+1/0) level of defects on a site of Ga in wurtzite GaN", "Capture at the (+1/0) level of Ir on a cation's site, in several hosts"], "method": "Every value is calculated by DFT, and not measured, in our plane-wave PAW DFT code. Each is under its method's name: the screened hybrid HSE06; DD-r²SCAN, which is r²SCAN with a share of 1/ε∞ = 0.184 of unscreened exact exchange; the middle-range hybrid HISS; or plain r²SCAN, whose gap is too narrow. The cell has 156 sites, on r²SCAN's lattice, with one mean-value k-point and smooth cutoffs centred on 480 eV (HSE06 and HISS) and 570 eV (DD-r²SCAN and r²SCAN). Each charge's start came from a search of many sites, shapes and spins in r²SCAN and HSE06. HSE06 relaxed those starts. To find two states that a downhill path joins, one charge's structure is then given the other charge and relaxed. Each method relaxed both states at those spins, and followed each along the line through the minima, with closed shells kept unpolarised. Lower electronic states were searched for at both minima's structures, and not at the other points. The points take a looser SCF tolerance than the default, which moved a test's energy by under 0.2 meV. Where the carrier leaves its orbital on the defect, the difference of the two curves is extended as a straight line. Levels have Kumagai and Oba's correction (Phys. Rev. B 89, 195205), and count from that method's own band edges. The ions beyond the cell are added, as a second vibration that a point charge displaces, to the relaxation energies, Huang–Rhys factors, light, barriers and cross-sections. Cross-sections follow Alkauskas, Yan and Van de Walle (Phys. Rev. B 90, 075202), on each method's anharmonic curves. All take HSE06's electron–phonon coupling with the bands within 26 meV of the edge, uncorrected for the cell's charge, and a point charge's Sommerfeld factor at HSE06's harmonic mean mass. That analysis is by our own code. There is no spin–orbit coupling, dispersion term, vibrational entropy or narrowing of the gap by vibrations.", "lab_check": {"result": "This kind missed most of the marks that were set before it was compared with measurements. Only its levels passed. The figures are HSE06's, mostly for Si, Ge and GaN, and no gate oxide or silicon nitride was checked.", "levels": "Passed in HSE06 and DD-r²SCAN, and missed in the other two. 55 of 57 were found, and missed by 0.13 eV on average (10% of the gap), and by up to 0.67. DD-r²SCAN's missed by 0.13, HISS's by 0.18 and r²SCAN's by 0.28. Differences within a host missed by 0.14 eV, which is 90% of their mean size, though those over 0.2 eV had the right sign in 93% of pairs. The only three in oxides (Ga₂O₃ and ZnO) were all about 0.4 eV too shallow (34 to 71% of their depth). HSE06's gaps of GaN and AlN are 8% too narrow, and the other hybrids' 5 to 16% too wide. Oxides' gaps may be further off.", "relaxation_energies": "Missed. 20 were too large by 0.17 eV on average (53% of the measured mean), as an offset and not a factor, and the other hybrids' were larger still. In GaN about 0.07 eV of that comes from how the measured ones are defined. Changes within a host were good to 28%, and those over 0.1 eV had the right sign in 96% of pairs. Ten phonon energies were 37% too low, largely as they leave out the ions beyond the cell.", "light": "Missed. All 16 energies were too low, by 0.45 eV on average (17%; DD-r²SCAN's missed by 12% and HISS's by 11%) and by up to 1.3 in ZnO, though changes over 0.2 eV within a host all had the right sign. Ten widths in GaN were within 11% on average, but their order was unreliable.", "cross_sections": "Missed badly. 30 of 44 got a value. The 16 that release under three times their relaxation energy were off by a median factor of 10, and by up to 10⁵. The other 14 were off by a median factor of about 6,000, and by up to 10¹⁰ or more, nearly all too low, as were all 7 at attractive centres.", "barriers": "Missed. The cross-sections' own had a value for only 11, which missed by 0.02 eV on average, or as much as their size. Of the 16 classical barriers on the curves, 8 were under 0.1 eV, and the rest were 0.12 to 2.3 eV. So a high barrier or a small cross-section here doesn't show that the real capture is slow."}, "known_error": "A random sample, of 69 levels of 25 defects, was repeated in HSE06 in a cell about twice as large, at one k-point. In gaps over 2 eV the levels moved by 0.3% of the gap on average, the relaxation energies by 1.5% of their mean and the barriers by 5% of theirs. In narrower gaps those were 1.3%, 7% and 27%, the last mostly in a few cases. Cross-sections typically moved under twofold, but at worst by over 10⁵ (in Ge). By the later, fuller set of those repeats, about one in nine distances between the minima, and one in seven Huang–Rhys factors, moved by 10% or more. Searching 26 crossings in all coordinates changed their barriers by about 20% of their mean, and lowered 5 by over 0.1 eV. In a small cell, VASP's HSE06 repeated 172 sums of the two relaxation energies to 0.3% of their mean in the wider gaps, and to 0.5% in the narrower. In one more it ended in another electronic state, and was 55% higher. A barrier that rests on an extended curve is rough. Searching 47 defects again, with three times the random moves, found a state that was over 0.1 eV lower at 5 of their 154 stable charges (3%), all in oxides.", "definitions": "Q is the mass-weighted distance along the straight line from the higher charge's minimum (x = 0) to the lower's (x = 1). A charge's relaxation energy is its energy at the other's structure above its own minimum. Its phonon energy is from the cell's curvature along Q about that minimum, and its Huang–Rhys factor counts the phonons in its relaxation. A barrier on the curves is the least classical energy at which the two states meet, with the carrier at its band's edge. Tunnelling or a crossing off the line can make a real activation energy far lower, and a repulsive centre's field adds to it. Marcus's is (released − λ)²/4λ, for the mean relaxation energy λ, where the two are within twofold. A capture is inverted if it releases more than the final charge's relaxation energy. Light's energies are vertical ones, between the level and that band's edge. They're given where they lie in the gap and both charges keep the carrier on the defect, and don't show that it glows. A width is at half height, for a Gaussian. It takes one vibration along the line for all those in the cell, and so is narrower than they would give wherever soft and stiff ones both take part. A cross-section is for direct capture by many phonons alone, into one final structure, and is the coefficient over √(3kT/m), with the density-of-states mass. It leaves out capture through excited or hydrogen-like states, other vibrations, Auger capture and light, so a real one can be far larger. The carrier is taken to be in its band, though many oxides trap holes by themselves. A host's atom between the sites, with an empty site beside it, has sometimes just swung aside by about 1 Å, with its bonds whole. A small v is a vacancy.", "notes_with_values_in_HSE06_unless_they_name_another_method": ["Some of these results are doubtful; see the notes after them."], "band_gap_eV": {"HSE06": 3.21, "DD-r²SCAN": 3.69, "HISS": 4.06, "r²SCAN": 2.36}, "level_above_valence_band_eV": {"HSE06": 1.92, "DD-r²SCAN": 2.08, "HISS": 2.13, "r²SCAN": 1.48}, "distance_between_the_minima_u½Å": {"HSE06": 1.63, "DD-r²SCAN": 2.54, "HISS": 1.61, "r²SCAN": 2.82}, "longest_move_of_an_atom_Å": {"HSE06": 0.15, "DD-r²SCAN": 0.15, "HISS": 0.15, "r²SCAN": 0.16}, "part_of_each_relaxation_energy_from_ions_beyond_the_cell_eV": 0.14, "states": [{"charge": 1, "net_spin_μB": 1, "structure_in_HSE06": "One Ir lies on a 4-fold site of Ga, with 4 N at 1.97 to 2.00 Å.", "relaxation_energy_eV": {"HSE06": 0.61, "DD-r²SCAN": 0.65, "HISS": 0.67, "r²SCAN": 0.58}, "phonon_energy_meV": {"HSE06": 39, "DD-r²SCAN": 27, "HISS": 42, "r²SCAN": 22}, "Huang_Rhys_factor": {"HSE06": 13.0, "DD-r²SCAN": 21.0, "HISS": 14.0, "r²SCAN": 21.0}}, {"charge": 0, "net_spin_μB": 2, "structure_in_HSE06": "One Ir lies on a 4-fold site of Ga, with 4 N at 2.01 to 2.08 Å.", "relaxation_energy_eV": {"HSE06": 0.61, "DD-r²SCAN": 0.63, "HISS": 0.68, "r²SCAN": 0.55}, "phonon_energy_meV": {"HSE06": 38, "DD-r²SCAN": 27, "HISS": 42, "r²SCAN": 23}, "Huang_Rhys_factor": {"HSE06": 14.0, "DD-r²SCAN": 20.0, "HISS": 15.0, "r²SCAN": 20.0}}], "electron_capture": {"reaction": "Ir_Ga(+1) + e⁻ → Ir_Ga(0)", "centre": "attractive", "energy_released_eV": {"HSE06": 1.29, "DD-r²SCAN": 1.61, "HISS": 1.93, "r²SCAN": 0.88}, "barrier_rests_on_an_extended_curve_in": "HSE06, DD-r²SCAN and HISS", "barrier_on_the_curves_eV": {"r²SCAN": 0.07}, "Marcus's_barrier_eV": {"HSE06": 0.19, "DD-r²SCAN": 0.37, "HISS": 0.58, "r²SCAN": 0.04}, "emitted_light_eV": {"HSE06": 0.69, "DD-r²SCAN": 0.98, "HISS": 1.24, "r²SCAN": 0.33}, "its_width_at_0_K_eV": {"HSE06": 0.41, "DD-r²SCAN": 0.36, "HISS": 0.44}, "absorbed_light_that_frees_the_carrier_eV": {"HSE06": 1.9, "DD-r²SCAN": 2.27, "HISS": 2.6, "r²SCAN": 1.47}, "doubts_on_the_cross_section": "An attractive centre often captures much faster through its hydrogen-like states.", "direct_multiphonon_cross_section_at_300_K_cm²": {"HSE06": 1e-15, "DD-r²SCAN": 6.7e-18, "HISS": 7.2e-19, "r²SCAN": 5.8e-14}, "its_range_among_the_hybrids_in_decades": 3.1, "in_HSE06": {"coupling_eV_per_u½Å": 0.054, "coupling_taken_at": "Ir_Ga(0)", "Sommerfeld_factor_at_300_K": 7.4, "coefficient_at_300_K_cm³_per_s": 2.7e-08, "cross_section_cm²": {"150 K": 9.3e-16, "450 K": 1.5e-15}, "its_activation_energy_near_300_K_eV": 0.02}}, "hole_capture": {"reaction": "Ir_Ga(0) + h⁺ → Ir_Ga(+1)", "centre": "neutral", "energy_released_eV": {"HSE06": 1.92, "DD-r²SCAN": 2.08, "HISS": 2.13, "r²SCAN": 1.48}, "barrier_rests_on_an_extended_curve_in": "HSE06, DD-r²SCAN, HISS and r²SCAN", "Marcus's_barrier_eV": {"HSE06": 0.71, "DD-r²SCAN": 0.8, "HISS": 0.78, "r²SCAN": 0.37}, "emitted_light_eV": {"HSE06": 1.31, "DD-r²SCAN": 1.43, "HISS": 1.46, "r²SCAN": 0.9}, "its_width_at_0_K_eV": {"HSE06": 0.4, "DD-r²SCAN": 0.37, "r²SCAN": 0.34}, "absorbed_light_that_frees_the_carrier_eV": {"HSE06": 2.53, "DD-r²SCAN": 2.71, "HISS": 2.82, "r²SCAN": 2.04}, "doubts_on_the_cross_section": "In HSE06 the capture releases over three times its relaxation energy, where one vibration gives far too little, and other routes usually take over.", "direct_multiphonon_cross_section_at_300_K_cm²": {"HSE06": 5e-21, "DD-r²SCAN": 2.9e-22, "HISS": 1.8e-21, "r²SCAN": 3.1e-18}, "its_range_among_the_hybrids_in_decades": 1.2, "in_HSE06": {"coupling_eV_per_u½Å": 0.025, "coupling_taken_at": "Ir_Ga(+1)", "Sommerfeld_factor_at_300_K": 1.0, "coefficient_at_300_K_cm³_per_s": 5.1e-14, "cross_section_cm²": {"150 K": 1.1e-21, "450 K": 3.3e-20}, "its_activation_energy_near_300_K_eV": 0.1}}, "agreement_between_methods": {"the_level_lies": {"in the gap's upper half": "HSE06, DD-r²SCAN, HISS and r²SCAN"}, "the_lower_barrier_on_the_curves_is": {"the electron's": "HSE06, DD-r²SCAN, HISS and r²SCAN"}, "the_electron's_capture_is": {"inverted": "HSE06, DD-r²SCAN, HISS and r²SCAN"}, "the_hole's_capture_is": {"inverted": "HSE06, DD-r²SCAN, HISS and r²SCAN"}, "range_of_λ_among_the_hybrids_as_percent_of_its_mean": 11}, "atoms_in_HSE06": {"orbital_that_takes_the_carrier": "By Löwdin's projections at x = 0.5 and one k-point, which can make like atoms differ, it has 47% on Ir1 (mostly d), 20% on N1 (mostly p), 8% on N3 (mostly p) and 7% on N2 (mostly p), and 2% on the half of the atoms that is furthest from the defect.", "bonds_and_near_distances_that_change_most_Å_from_+1_to_0": ["N1–Ir1 1.972 → 2.065", "N2–Ir1 1.992 → 2.081", "N3–Ir1 1.993 → 2.074", "Ga2–N3 1.986 → 1.917", "N1–Ga3 1.985 → 1.918", "N2–Ga1 1.981 → 1.918"], "columns": "atom | place at x = 0, in Å from the defect's middle | move to x = 1, in Å | moments at x = 0 and 1, in μB | Bader charges likewise", "nearest_atoms": ["Ir1 | 0.00 0.00 0.00 | -0.04 -0.04 0.03 | 0.57 1.23 | 1.17 0.93", "N1 | -1.64 -0.96 -0.54 | -0.13 -0.06 -0.01 | 0.04 0.14 | -1.41 -1.53", "N2 | -0.09 1.92 -0.53 | 0.06 0.04 -0.02 | 0.10 0.14 | -1.48 -1.54", "N3 | 1.60 -1.05 -0.54 | 0.08 0.03 -0.02 | 0.10 0.14 | -1.47 -1.54", "N4 | -0.03 -0.02 2.00 | -0.02 -0.02 0.04 | 0.02 0.03 | -1.41 -1.45", "Ga1 | 1.57 2.77 0.12 | 0.00 -0.01 -0.01 | 0.00 0.02 | 1.68 1.69", "Ga2 | 3.18 -0.04 0.12 | 0.00 0.01 -0.01 | 0.00 0.02 | 1.68 1.69", "Ga3 | -3.25 -0.01 0.11 | -0.02 -0.02 0.00 | 0.01 0.03 | 1.69 1.69"]}, "curves_in_HSE06": {"columns": "x | Q in u½Å | the cell's energy in eV above its own minimum, of Ir_Ga(+1) | of Ir_Ga(0). Brackets mark a point that the curve leaves out, as one charge's electrons are changing their state there or before it, and a dash one that wasn't obtained.", "points": ["-2.23 | -3.63 | 2.607 | –", "-1.65 | -2.70 | 1.407 | –", "-1.10 | -1.79 | 0.608 | (1.864)", "-0.54 | -0.89 | 0.145 | (1.055)", "0.00 | 0.00 | 0.000 | 0.464", "0.25 | 0.41 | 0.030 | 0.263", "0.50 | 0.82 | 0.119 | 0.117", "0.75 | 1.22 | 0.264 | 0.029", "1.00 | 1.63 | 0.463 | 0.000", "1.55 | 2.52 | (0.952) | 0.139", "2.13 | 3.48 | – | 0.596", "2.74 | 4.48 | – | 1.394", "3.39 | 5.54 | – | 2.592"]}, "host_crystal": {"primitive_cell_Å": ["3.1839 0.0000 0.0000", "-1.5920 2.7574 0.0000", "0.0000 0.0000 5.1846"], "supercell_matrix": [[3, -1, 1], [-2, -3, 2], [1, -2, -2]], "nearest_image_Å": 12.6, "means_over_directions_in_r²SCAN": {"optical_permittivity": 5.43, "static_permittivity": 9.95, "mean_longitudinal_optical_phonon_meV": 91}, "masses_of_one_band_and_valley_in_HSE06": {"electron": {"density_of_states": 0.2, "harmonic_mean": 0.2}, "hole": {"density_of_states": 1.4, "harmonic_mean": 0.51}}}, "notes_on_the_results": {"notes_with_values_in_HSE06_unless_they_name_another_method": ["In HISS the carrier changes its orbital on the defect between the minima. The curves keep to one orbital, so barriers beyond that change are less sure."]}, "run_times": ["HSE06 relaxation and search for lower electronic states in our DFT code, 3 runs (156 atoms): 35 to 64 s each on one H200.", "HSE06 in our DFT code: both charges' relaxations, the points of both curves, and the searches for lower electronic states (156 atoms): 252 s on one H200.", "HSE06 relaxation of the perfect supercell, and band edges in the primitive cell, in our DFT code (156 atoms): 19 s on one H200.", "HSE06 electron–phonon couplings with the band edges in our DFT code (156 atoms): 158 s on one H200.", "DD-r²SCAN in our DFT code: both charges' relaxations, the points of both curves, and the searches for lower electronic states (156 atoms): 432 s on one H200.", "DD-r²SCAN relaxation of the perfect supercell, and band edges in the primitive cell, in our DFT code (156 atoms): 23 s on one H200.", "HISS in our DFT code: both charges' relaxations, the points of both curves, and the searches for lower electronic states (156 atoms): 446 s on one H200.", "HISS relaxation of the perfect supercell, and band edges in the primitive cell, in our DFT code (156 atoms): 28 s on one H200.", "r²SCAN in our DFT code: both charges' relaxations, the points of both curves, and the searches for lower electronic states (156 atoms): 1,067 s on 32 vCPUs (AMD EPYC).", "r²SCAN relaxation of the perfect supercell, and band edges in the primitive cell, in our DFT code (156 atoms): 24 s on 32 vCPUs (AMD EPYC)."]}